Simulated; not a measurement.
{"series": "Ru(dmbd)* → Ru* + dmbd* (dmbd is 2,3-dimethylbutadiene, C6H10), on the clean faces of conductors", "what_changes": "the face", "about": "These values are gathered from the members' own records, and the series may have further members that aren't given here. A pair of members is compared in the methods that have both. The methods disagree on it if two put it in opposite orders, each by more than any stated margin, and it's otherwise too close to tell if one is within that margin. Signs are counted likewise. A percentage is null where the mean size is within the margin. Agreement between methods doesn't show that they're right.", "quantities": [{"quantity": "the reaction's energy, in eV", "methods_and_checks": ["Plane-wave PAW DFT. rev-vdW-DF2 made the structures and vibrations, from starts that learned potentials proposed, and r²SCAN+rVV10, optB88-vdW and RPBE are single points on those structures. optB88-vdW is close kin to rev-vdW-DF2, so their agreement shows little, and RPBE has no dispersion, so it binds large fragments too weakly. A star marks what is adsorbed. Each fragment is alone in its cell on a clean face, where a film that grows is crowded and rough. Energies are electronic, with no zero-point energy unless they say so. Against 9 binding energies of H, O and small molecules on Ru, Rh and Ir, derived from measurements, the mean absolute error was 0.33 eV (29% of the mean size) in rev-vdW-DF2, 0.49 (43%) in r²SCAN+rVV10, 0.33 (29%) in optB88-vdW and 0.29 (25%) in RPBE. In rev-vdW-DF2, all of them were too strong. RPBE's error is mostly that of NH₃ and two alkanes, which it binds too weakly or not at all. In rev-vdW-DF2, 7 differences between them of over 0.2 eV (0.61 on average) were 25% off, and 100% had the right sign. So rev-vdW-DF2 missed our pass mark (0.2 eV and 25%, with differences under 50% off and 85% right in sign). Trends between faces are barely tested. No measured case had a halogen, a precursor or a large ligand, or was on Mo or a compound. In all 26 whole reactions that were checked against tabulated enthalpies (of metal halides, carbonyls and RuO₄), all four methods put the way from the gaseous precursor to the film too far uphill, by a mean 1.6 to 1.9 eV a molecule (47% to 57% of the mean size). Their spread doesn't show this error, and how it's shared among the steps is unknown."], "members": [{"member": "CsCl-type RuSi(110)", "rev-vdW-DF2": 1.11, "r²SCAN+rVV10": 1.05, "optB88-vdW": 1.18, "RPBE": 1.52}, {"member": "Ru(0001)", "rev-vdW-DF2": -0.15, "r²SCAN+rVV10": -0.24, "optB88-vdW": 0.08, "RPBE": 0.63}, {"member": "Ru(10-11)", "rev-vdW-DF2": -0.22, "r²SCAN+rVV10": -0.2, "optB88-vdW": -0.15, "RPBE": -0.13}, {"member": "Ru(10-15)", "rev-vdW-DF2": -0.19, "r²SCAN+rVV10": -0.15, "optB88-vdW": -0.23, "RPBE": -0.29}, {"member": "RuAl(100)", "rev-vdW-DF2": 0.71, "r²SCAN+rVV10": 1.06, "optB88-vdW": 0.53, "RPBE": 0.66}, {"member": "RuAl(110)", "rev-vdW-DF2": 0.17, "r²SCAN+rVV10": 0.24, "optB88-vdW": 0.24, "RPBE": 0.61}], "agreement": {"margin": 0.05, "all methods but RPBE": {"on_each_member's_sign": {"agree": 5, "disagree": 1}, "on_each_pair's_order": {"agree": 11, "disagree": 1, "too_close_to_tell": 3}}, "all methods": {"on_each_member's_sign": {"agree": 5, "disagree": 1}, "on_each_pair's_order": {"agree": 8, "disagree": 1, "too_close_to_tell": 6}}, "r²SCAN+rVV10 against rev-vdW-DF2": {"on_each_member's_sign": {"agree": 6, "disagree": 0}, "on_each_pair's_order": {"agree": 11, "disagree": 0, "too_close_to_tell": 4}, "mean_difference": 0.055, "mean_absolute_difference_as_percent_of_the_mean_size": 24.7, "mean_absolute_difference_in_changes_between_members_as_percent_of_their_mean_size": 27.0}, "optB88-vdW against rev-vdW-DF2": {"on_each_member's_sign": {"agree": 5, "disagree": 1}, "on_each_pair's_order": {"agree": 13, "disagree": 0, "too_close_to_tell": 2}, "mean_difference": 0.0367, "mean_absolute_difference_as_percent_of_the_mean_size": 25.9, "mean_absolute_difference_in_changes_between_members_as_percent_of_their_mean_size": 24.6}, "RPBE against rev-vdW-DF2": {"on_each_member's_sign": {"agree": 5, "disagree": 1}, "on_each_pair's_order": {"agree": 10, "disagree": 0, "too_close_to_tell": 5}, "mean_difference": 0.262, "mean_absolute_difference_as_percent_of_the_mean_size": 73.3, "mean_absolute_difference_in_changes_between_members_as_percent_of_their_mean_size": 64.0}}}, {"quantity": "the barrier, as the rise from the reactants to the highest of them, the top and the products, in eV", "methods_and_checks": ["Plane-wave PAW DFT. rev-vdW-DF2 made the structures and vibrations, from starts that learned potentials proposed, and r²SCAN+rVV10, optB88-vdW and RPBE are single points on those structures. optB88-vdW is close kin to rev-vdW-DF2, so their agreement shows little, and RPBE has no dispersion, so it binds large fragments too weakly. A star marks what is adsorbed. Each fragment is alone in its cell on a clean face, where a film that grows is crowded and rough. Energies are electronic, with no zero-point energy unless they say so. Against 15 barriers of small molecules on Ru, Rh, Ir and NiAl, derived from measurements (three are those of functionals that match molecular beams, one of them RPBE), the mean absolute error was 0.41 eV (46% of the mean size) in rev-vdW-DF2, 0.50 (55%) in r²SCAN+rVV10, 0.35 (39%) in optB88-vdW and 0.16 (18%) in RPBE. On average rev-vdW-DF2 put the 7 from the gas 0.56 eV (77%) too low, the 5 splittings on the surface 0.29 eV (31%) too low and the 3 recombinations 0.28 eV (22%) too high. In rev-vdW-DF2, 29 differences between them of over 0.2 eV (0.87 on average) were 58% off, and 86% had the right sign. So rev-vdW-DF2 missed our pass mark (0.2 eV and 25%, with differences under 50% off and 85% right in sign). RPBE met it. Trends between faces are barely tested. No measured case had a halogen, a precursor or a large ligand, or was on Mo or a silicide. In all 26 whole reactions that were checked against tabulated enthalpies (of metal halides, carbonyls and RuO₄), all four methods put the way from the gaseous precursor to the film too far uphill, by a mean 1.6 to 1.9 eV a molecule (47% to 57% of the mean size). Their spread doesn't show this error, and how it's shared among the steps is unknown."], "members": [{"member": "CsCl-type RuSi(110)", "note": "The saddle's mode hardly changes the reacting Ru–C distance, so it's mainly another motion, such as a turn, a slide or an approach to the slab. ", "rev-vdW-DF2": 1.98, "r²SCAN+rVV10": 1.96, "optB88-vdW": 1.91, "RPBE": 2.24}, {"member": "Ru(0001)", "r²SCAN+rVV10": 0.7, "optB88-vdW": 0.87, "RPBE": 1.56}, {"member": "Ru(10-11)", "note": "The Ru–C distance is already 2.75 Å in the minimum before this saddle, which is past what counts as a bond. ", "rev-vdW-DF2": 0.41, "r²SCAN+rVV10": 0.46, "optB88-vdW": 0.42, "RPBE": 0.6}, {"member": "Ru(10-15)", "rev-vdW-DF2": 0.39, "r²SCAN+rVV10": 0.43, "optB88-vdW": 0.37, "RPBE": 0.38}, {"member": "RuAl(100)", "note": "The reactants are still whole on both sides of this saddle, so it only changes how they're bound. ", "rev-vdW-DF2": 1.36, "r²SCAN+rVV10": 1.59, "optB88-vdW": 1.31, "RPBE": 1.52}, {"member": "RuAl(110)", "rev-vdW-DF2": 1.15, "r²SCAN+rVV10": 1.13, "optB88-vdW": 1.23, "RPBE": 1.62}]}]}